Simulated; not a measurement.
{"formula": "YAu3F12", "space_group": "R-3c", "property": "Mössbauer parameters", "of": {"nucleus": "197Au"}, "method": {"name": "r²SCAN", "program": "dft", "known_error": "Those of linear gold(I) were 11 to 38% too small, and those of square-planar gold(III) up to 1.9 mm/s off, most of all where the measured one is near zero."}, "notes": ["Spin–orbit coupling is left out, which can move the gradients at and beside Au. In our tests it moved some heavy elements' by next to nothing, and Bi's in Bi₂Se₃ by over half.", "The remaining notes are on the crystal's structure and ground state.", "In our tests on compounds of Rh, Ir, Pd, Pt or Au with oxygen or a halogen, the gap in r²SCAN was typically 30 to 50% narrower than HSE06's, which may itself be too wide.", "With spin–orbit coupling a gap in r²SCAN is usually too narrow, so it needn't be nearer the real one than the gap without."], "caution": "The crystal's structure or ground state is in some doubt; see the notes after the results.", "values": {"sites": {"Au": {"isomer_shift_mm_per_s": null, "quadrupole_splitting_mm_per_s": -2.2, "Vzz_1e21_V_per_m2": -20.7, "asymmetry": 0.14, "Vzz_axis": "at 90° to its shortest bond (to F)"}}}, "structure": {"cell": {"a": 10.261, "c": 16.02}, "sites": [["Y", "6a", 0, 0, 0.25], ["Au", "18e", 0.4143, 0, 0.25], ["F", "18e", 0.2239, 0, 0.25], ["F", "18e", 0.5998, 0, 0.25], ["F", "36f", 0.0138, 0.1593, 0.8563]], "relaxed_in": "r²SCAN", "starting_structure": "a guess, made by putting other elements into another crystal's structure, and relaxing or resizing it with learned potentials"}, "ground_state": {"method": "r²SCAN", "program": "dft", "energy_above_hull_meV_per_atom": 3, "magnetic_order": "none"}, "notes_on_the_results": {"notes": ["The parameters are for atoms at rest. Velocities are for the γ ray of 77.3 keV. The splitting has the sign of eQVzz, for the ground level's tabulated quadrupole moment Q of +547 mb (Stone, IAEA, INDC(NDS)-0833, 2021).", "At Au the isomer shift comes out as −0.73 mm/s.", "By Löwdin's projections in the DFT code, Au's d orbitals hold 8.80 electrons, and dxy + dx²−y² − (dxz + dyz)/2 − dz² is −0.92, with z along the axis of Vzz. These counts move charge from anions to cations, so they compare only between sites with like neighbours, and to about 0.03 electron. A positive imbalance makes Vzz more positive, but uneven p orbitals, which aren't counted, often outweigh it.", "The isomer shift is against a source in Pt, from the density at the nucleus by a straight line that is fitted to the measured shifts of 12 sites. It misses those by nearly a fifth of their range, so the shift isn't given as a value.", "The remaining notes are on the crystal's structure and ground state.", "The ground state's band edges weren't searched for again with spin–orbit coupling, so its gap with that may be too wide."]}, "run_times": {"this_property": ["r²SCAN single point with electric field gradients (32 atoms, 108 k-points): 89 s on 4 vCPUs (Intel Xeon).", "r²SCAN single point (32 atoms, 108 k-points): 19 s on 16 vCPUs (Intel Xeon).", "Together these used 11 vCPU-minutes."]}}